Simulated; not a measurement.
{"formula": "YCuAl3", "space_group": "Pnma", "property": "Bader charges", "method": {"name": "r²SCAN, with Bader's analysis of the density", "program": "our DFT code", "known_error": "In our tests on over 100 crystals, our DFT code's and VASP's mean charges of an element differed by 0.01 e in the median, and by about 0.3 e at most, in perchlorates, where our DFT code's match a calculation with all the electrons."}, "notes": ["Sites are numbered by element in the order of the structure's list, and are given only where an element's atoms differ by 0.05 e or more.", "A Bader charge is not an oxidation state: in a salt it's usually smaller, and in an alloy it also counts how the atoms share the space.", "Our own script averages the atoms' charges, and gives any maximum of the density on a bond between two like atoms of a non-metal or metalloid to those atoms.", "Electrons between the atoms, as in an electride, count as an atom's unless the density has a maximum there."], "structure": {"cell": {"a": 8.25, "b": 4.04, "c": 10.68}, "sites": [["Y", "4c", 0.1792, 0.25, 0.0026], ["Cu", "4c", 0.1101, 0.25, 0.3614], ["Al", "4c", 0.0604, 0.25, 0.5893], ["Al", "4c", 0.3579, 0.25, 0.7173], ["Al", "4c", 0.388, 0.25, 0.2844]], "relaxed_in": "r²SCAN", "starting_structure": "a calculated one from the Alexandria database"}, "values": {"mean_charges_e": {"Y": 1.48, "Cu": -2.93, "Al": 0.48}, "charges_of_unlike_sites_e": {"Al1": 0.85, "Al2": 0.16, "Al3": 0.44}, "mean_basin_volumes_Å3": {"Y": 16.8, "Cu": 26.0, "Al": 15.4}}, "ground_state": {"method": "r²SCAN", "program": "our DFT code", "energy_above_hull_meV_per_atom": 29, "magnetic_order": "none"}, "notes_on_the_results": {"notes": ["The remaining notes are on the crystal's structure and ground state.", "The crystal lies 29 meV per atom above another structure of this formula, one built by analogy with a form of HoCuAl₃, in space group I4mm."]}, "run_times": {"this_property": ["Our DFT code, r²SCAN single point with Bader charges (20 atoms, 264 k-points): 40 s on 16 vCPUs (Intel Xeon)."]}}